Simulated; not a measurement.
{"material": "amorphous Al₀.₆Be₀.₄O₁.₁₁N₀.₁₂ on 4H-SiC", "family": "amorphous insulators on GaN and silicon carbide", "design": {"channel": "4H-SiC", "host": "Al", "guest": "Be", "share": 0.4, "nitrogen": 0.1}, "what": "one periodic stack of amorphous Al₀.₆Be₀.₄O₁.₁₁N₀.₁₂ and 4H-SiC(0001), with two interfaces", "formula": "Al34Be23C120H24N8O74Si120", "method": "Quenched from the melt with the learned potential PET-MAD, and partly relaxed in r²SCAN with the channel's inner planes held. The barriers use this stack's line-up, HSE06 edges for the channel, and dielectric-dependent PBE0 edges for the vibrating glass. The channel is two mirrored halves, whose backs are capped with hydrogen and face each other across a gap.", "check_against_measurements": {"summary": "Barriers for holes were compared with 18 photoemission values from three groups, mostly of simple oxides on GaN. A change of insulator within one group's values was 0.63 eV off, against 1.03 eV for predicting no change, but among the metal oxides alone it was hardly better than predicting no change. Barriers for electrons failed the same check (1.6 eV off, no better than no change), and oxynitrides, the interface's own dipole and the other properties are unchecked.", "properties": {"barrier for holes": {"bar": "missed, with an error in a change of 0.63 eV, where 0.5 was allowed and predicting no change gives 1.03", "least_change_taken_as_resolved": "0.65 eV"}}, "failed": {"barrier for electrons": "an error in a change of 1.63 eV, against a bar of 0.50 and 1.60 for predicting no change"}}, "known_limit": "Against 12 measured cases on GaN and SiC, ten of this method's conduction edges were within about 0.8 eV, as often high as low. MgO's was about 3 eV too low, and that of an oxide of Al and Ti 1.5 eV too high. So a change in the barrier for electrons between insulators was no better than predicting none.", "caveats": ["By our own rule, a cell is partly crystallised if its cations' strongest Bragg peak is over half a perfect crystal's. Glassy ones have 0.15 to 0.4 of it, and some lie between.", "The hybrid's gaps of these glasses can miss those of real films by about 2 eV either way. Silica's is 9.9 eV against a measured 8.9 (Afanas'ev and Stesmans, 2000), and MgO's barriers on GaN are 2.3 eV for holes and 0.1 for electrons, against a measured 1.2 and 2.8 (Supardan and colleagues, 2019)."], "against_photoemission": "This very pair wasn't compared. In the check's Al₂O₃ on 4H-SiC, the insulator's conduction edge over the channel's valence edge is 0.82 eV below one group's measured value, and the barrier for holes is 0.71 eV above one group's measured value. Nitrogen moves the valence edge, and this design may miss by another amount.", "quench_ps": 14.1, "partly_crystallised": false, "strongest_bragg_peak_of_the_cations": 0.288, "barriers_ev": {"electrons": 1.764, "holes": 1.958}, "r2scan_gap_at_one_k_point_ev": 2.325, "largest_force_left_ev_angstrom": 0.125, "structure_from_learned_potential": {"lattice_angstrom": [[9.228, 5.328, 0.0], [-9.228, 5.328, 0.0], [0.0, 0.0, 44.183]], "sites_fractional": [["Si", 0.0019, 0.5026, 0.6206], ["Si", 0.1691, 0.8373, 0.6204], ["Si", 0.0096, 0.0085, 0.6183], ["Si", 0.1736, 0.342, 0.6185], ["Si", 0.3399, 0.6749, 0.6205], ["Si", 0.3398, 0.1763, 0.6197], ["Si", 0.5075, 0.5092, 0.6197], ["Si", 0.6724, 0.8368, 0.6195], ["Si", 0.5111, 0.0049, 0.6196], ["Si", 0.6692, 0.3347, 0.6239], ["Si", 0.8392, 0.6761, 0.6192], ["Si", 0.841, 0.1746, 0.6199], ["C", 0.1704, 0.6704, 0.6074], ["C", 0.3395, 0.0051, 0.6077], ["C", 0.174, 0.1744, 0.6047], ["C", 0.3406, 0.5094, 0.6057], ["C", 0.5052, 0.8367, 0.6056], ["C", 0.5073, 0.3404, 0.6069], ["C", 0.6723, 0.6725, 0.605], ["C", 0.8386, 0.0055, 0.6067], ["C", 0.6732, 0.1732, 0.6062], ["C", 0.8352, 0.5033, 0.6078], ["C", 0.0063, 0.8396, 0.6049], ["C", 0.0044, 0.3393, 0.6053], ["Si", 0.1671, 0.6669, 0.5635], ["Si", 0.3342, 0.0009, 0.5637], ["Si", 0.1681, 0.1679, 0.5626], ["Si", 0.3347, 0.5019, 0.5631], ["Si", 0.5006, 0.8333, 0.5629], ["Si", 0.5017, 0.3346, 0.5637], ["Si", 0.6673, 0.6674, 0.5627], ["Si", 0.8339, 0.0009, 0.5633], ["Si", 0.6678, 0.1683, 0.5634], ["Si", 0.8329, 0.4997, 0.564], ["Si", 0.0011, 0.8342, 0.5627], ["Si", 0.0002, 0.3343, 0.5629], ["C", 0.1667, 0.5, 0.5491], ["C", 0.3333, 0.8333, 0.5491], ["C", 0.1667, 1.0, 0.5491], ["C", 0.3333, 0.3333, 0.5491], ["C", 0.5, 0.6667, 0.5491], ["C", 0.5, 0.1667, 0.5491], ["C", 0.6667, 0.5, 0.5491], ["C", 0.8333, 0.8333, 0.5491], ["C", 0.6667, 1.0, 0.5491], ["C", 0.8333, 0.3333, 0.5491], ["C", 0.0, 0.6667, 0.5491], ["C", 0.0, 0.1667, 0.5491], ["Si", 0.1667, 0.5, 0.5063], ["Si", 0.3333, 0.8333, 0.5063], ["Si", 0.1667, 1.0, 0.5063], ["Si", 0.3333, 0.3333, 0.5063], ["Si", 0.5, 0.6667, 0.5063], ["Si", 0.5, 0.1667, 0.5063], ["Si", 0.6667, 0.5, 0.5063], ["Si", 0.8333, 0.8333, 0.5063], ["Si", 0.6667, 1.0, 0.5063], ["Si", 0.8333, 0.3333, 0.5063], ["Si", 0.0, 0.6667, 0.5063], ["Si", 0.0, 0.1667, 0.5063], ["C", 0.1667, 0.6667, 0.492], ["C", 0.3333, 0.0, 0.492], ["C", 0.1667, 0.1667, 0.492], ["C", 0.3333, 0.5, 0.492], ["C", 0.5, 0.8333, 0.492], ["C", 0.5, 0.3333, 0.492], ["C", 0.6667, 0.6667, 0.492], ["C", 0.8333, 0.0, 0.492], ["C", 0.6667, 0.1667, 0.492], ["C", 0.8333, 0.5, 0.492], ["C", 0.0, 0.8333, 0.492], ["C", 0.0, 0.3333, 0.492], ["Si", 0.1667, 0.6667, 0.4493], ["Si", 0.3333, 0.0, 0.4493], ["Si", 0.1667, 0.1667, 0.4493], ["Si", 0.3333, 0.5, 0.4493], ["Si", 0.5, 0.8333, 0.4493], ["Si", 0.5, 0.3333, 0.4493], ["Si", 0.6667, 0.6667, 0.4493], ["Si", 0.8333, 0.0, 0.4493], ["Si", 0.6667, 0.1667, 0.4493], ["Si", 0.8333, 0.5, 0.4493], ["Si", 0.0, 0.8333, 0.4493], ["Si", 0.0, 0.3333, 0.4493], ["C", 1.0, 0.5, 0.4352], ["C", 0.1667, 0.8333, 0.4352], ["C", 0.0, 0.0, 0.4352], ["C", 0.1667, 0.3333, 0.4352], ["C", 0.3333, 0.6667, 0.4352], ["C", 0.3333, 0.1667, 0.4352], ["C", 0.5, 0.5, 0.4352], ["C", 0.6667, 0.8333, 0.4352], ["C", 0.5, 1.0, 0.4352], ["C", 0.6667, 0.3333, 0.4352], ["C", 0.8333, 0.6667, 0.4352], ["C", 0.8333, 0.1667, 0.4352], ["Si", 1.0, 0.5, 0.3923], ["Si", 0.1667, 0.8333, 0.3923], ["Si", 0.0, 0.0, 0.3923], ["Si", 0.1667, 0.3333, 0.3923], ["Si", 0.3333, 0.6667, 0.3923], ["Si", 0.3333, 0.1667, 0.3923], ["Si", 0.5, 0.5, 0.3923], ["Si", 0.6667, 0.8333, 0.3923], ["Si", 0.5, 1.0, 0.3923], ["Si", 0.6667, 0.3333, 0.3923], ["Si", 0.8333, 0.6667, 0.3923], ["Si", 0.8333, 0.1667, 0.3923], ["C", 0.1667, 0.6667, 0.378], ["C", 0.3333, 0.0, 0.378], ["C", 0.1667, 0.1667, 0.378], ["C", 0.3333, 0.5, 0.378], ["C", 0.5, 0.8333, 0.378], ["C", 0.5, 0.3333, 0.378], ["C", 0.6667, 0.6667, 0.378], ["C", 0.8333, 0.0, 0.378], ["C", 0.6667, 0.1667, 0.378], ["C", 0.8333, 0.5, 0.378], ["C", 0.0, 0.8333, 0.378], ["C", 0.0, 0.3333, 0.378], ["H", 0.1667, 0.6667, 0.3538], ["H", 0.3333, 0.0, 0.3538], ["H", 0.1667, 0.1667, 0.3538], ["H", 0.3333, 0.5, 0.3538], ["H", 0.5, 0.8333, 0.3538], ["H", 0.5, 0.3333, 0.3538], ["H", 0.6667, 0.6667, 0.3538], ["H", 0.8333, 0.0, 0.3538], ["H", 0.6667, 0.1667, 0.3538], ["H", 0.8333, 0.5, 0.3538], ["H", 0.0, 0.8333, 0.3538], ["H", 0.0, 0.3333, 0.3538], ["Si", 0.998, 0.5013, 0.9982], ["Si", 0.1662, 0.8356, 0.9995], ["Si", 0.9943, 0.0002, 0.9976], ["Si", 0.1619, 0.3383, 0.9988], ["Si", 0.3287, 0.6684, 0.0015], ["Si", 0.3316, 0.1675, 0.9989], ["Si", 0.4895, 0.5012, 0.0015], ["Si", 0.664, 0.8337, 0.0013], ["Si", 0.4919, 0.0018, 0.9991], ["Si", 0.6583, 0.3385, 0.0001], ["Si", 0.827, 0.6674, 0.0012], ["Si", 0.8253, 0.1681, 0.9988], ["C", 0.162, 0.6669, 0.0144], ["C", 0.3296, 0.002, 0.0149], ["C", 0.1621, 0.1682, 0.0113], ["C", 0.3264, 0.501, 0.0151], ["C", 0.4978, 0.8365, 0.0139], ["C", 0.4938, 0.3367, 0.0149], ["C", 0.6603, 0.6664, 0.0151], ["C", 0.8304, 0.0027, 0.0137], ["C", 0.6604, 0.1703, 0.0131], ["C", 0.8304, 0.5014, 0.0131], ["C", 0.9963, 0.8349, 0.0129], ["C", 0.994, 0.3327, 0.0131], ["Si", 0.1656, 0.6665, 0.0569], ["Si", 0.3331, 0.0004, 0.057], ["Si", 0.1655, 0.1666, 0.0559], ["Si", 0.3319, 0.4998, 0.0575], ["Si", 0.4997, 0.8343, 0.057], ["Si", 0.4989, 0.3336, 0.0573], ["Si", 0.6655, 0.6666, 0.0576], ["Si", 0.8334, 0.001, 0.0567], ["Si", 0.6654, 0.1674, 0.0565], ["Si", 0.8332, 0.5001, 0.0567], ["Si", 0.9997, 0.834, 0.0565], ["Si", 0.9989, 0.333, 0.0564], ["C", 0.1667, 0.5, 0.0711], ["C", 0.3333, 0.8333, 0.0711], ["C", 0.1667, 1.0, 0.0711], ["C", 0.3333, 0.3333, 0.0711], ["C", 0.5, 0.6667, 0.0711], ["C", 0.5, 0.1667, 0.0711], ["C", 0.6667, 0.5, 0.0711], ["C", 0.8333, 0.8333, 0.0711], ["C", 0.6667, 1.0, 0.0711], ["C", 0.8333, 0.3333, 0.0711], ["C", 0.0, 0.6667, 0.0711], ["C", 0.0, 0.1667, 0.0711], ["Si", 0.1667, 0.5, 0.114], ["Si", 0.3333, 0.8333, 0.114], ["Si", 0.1667, 1.0, 0.114], ["Si", 0.3333, 0.3333, 0.114], ["Si", 0.5, 0.6667, 0.114], ["Si", 0.5, 0.1667, 0.114], ["Si", 0.6667, 0.5, 0.114], ["Si", 0.8333, 0.8333, 0.114], ["Si", 0.6667, 1.0, 0.114], ["Si", 0.8333, 0.3333, 0.114], ["Si", 0.0, 0.6667, 0.114], ["Si", 0.0, 0.1667, 0.114], ["C", 0.1667, 0.6667, 0.1282], ["C", 0.3333, 0.0, 0.1282], ["C", 0.1667, 0.1667, 0.1282], ["C", 0.3333, 0.5, 0.1282], ["C", 0.5, 0.8333, 0.1282], ["C", 0.5, 0.3333, 0.1282], ["C", 0.6667, 0.6667, 0.1282], ["C", 0.8333, 0.0, 0.1282], ["C", 0.6667, 0.1667, 0.1282], ["C", 0.8333, 0.5, 0.1282], ["C", 0.0, 0.8333, 0.1282], ["C", 0.0, 0.3333, 0.1282], ["Si", 0.1667, 0.6667, 0.171], ["Si", 0.3333, 0.0, 0.171], ["Si", 0.1667, 0.1667, 0.171], ["Si", 0.3333, 0.5, 0.171], ["Si", 0.5, 0.8333, 0.171], ["Si", 0.5, 0.3333, 0.171], ["Si", 0.6667, 0.6667, 0.171], ["Si", 0.8333, 0.0, 0.171], ["Si", 0.6667, 0.1667, 0.171], ["Si", 0.8333, 0.5, 0.171], ["Si", 0.0, 0.8333, 0.171], ["Si", 0.0, 0.3333, 0.171], ["C", 1.0, 0.5, 0.1851], ["C", 0.1667, 0.8333, 0.1851], ["C", 0.0, 0.0, 0.1851], ["C", 0.1667, 0.3333, 0.1851], ["C", 0.3333, 0.6667, 0.1851], ["C", 0.3333, 0.1667, 0.1851], ["C", 0.5, 0.5, 0.1851], ["C", 0.6667, 0.8333, 0.1851], ["C", 0.5, 1.0, 0.1851], ["C", 0.6667, 0.3333, 0.1851], ["C", 0.8333, 0.6667, 0.1851], ["C", 0.8333, 0.1667, 0.1851], ["Si", 1.0, 0.5, 0.2279], ["Si", 0.1667, 0.8333, 0.2279], ["Si", 0.0, 0.0, 0.2279], ["Si", 0.1667, 0.3333, 0.2279], ["Si", 0.3333, 0.6667, 0.2279], ["Si", 0.3333, 0.1667, 0.2279], ["Si", 0.5, 0.5, 0.2279], ["Si", 0.6667, 0.8333, 0.2279], ["Si", 0.5, 1.0, 0.2279], ["Si", 0.6667, 0.3333, 0.2279], ["Si", 0.8333, 0.6667, 0.2279], ["Si", 0.8333, 0.1667, 0.2279], ["C", 0.1667, 0.6667, 0.2422], ["C", 0.3333, 0.0, 0.2422], ["C", 0.1667, 0.1667, 0.2422], ["C", 0.3333, 0.5, 0.2422], ["C", 0.5, 0.8333, 0.2422], ["C", 0.5, 0.3333, 0.2422], ["C", 0.6667, 0.6667, 0.2422], ["C", 0.8333, 0.0, 0.2422], ["C", 0.6667, 0.1667, 0.2422], ["C", 0.8333, 0.5, 0.2422], ["C", 0.0, 0.8333, 0.2422], ["C", 0.0, 0.3333, 0.2422], ["H", 0.1667, 0.6667, 0.2664], ["H", 0.3333, 0.0, 0.2664], ["H", 0.1667, 0.1667, 0.2664], ["H", 0.3333, 0.5, 0.2664], ["H", 0.5, 0.8333, 0.2664], ["H", 0.5, 0.3333, 0.2664], ["H", 0.6667, 0.6667, 0.2664], ["H", 0.8333, 0.0, 0.2664], ["H", 0.6667, 0.1667, 0.2664], ["H", 0.8333, 0.5, 0.2664], ["H", 0.0, 0.8333, 0.2664], ["H", 0.0, 0.3333, 0.2664], ["Al", 0.697, 0.165, 0.6814], ["N", 0.1798, 0.351, 0.6565], ["Be", 0.7177, 0.8074, 0.8447], ["O", 0.8183, 0.145, 0.7571], ["O", 0.6416, 0.0833, 0.8141], ["Be", 0.7843, 0.2065, 0.9198], ["O", 0.5129, 0.6325, 0.8083], ["O", 0.332, 0.665, 0.9639], ["Al", 0.0661, 0.9457, 0.7793], ["O", 0.1527, 0.3345, 0.8621], ["Be", 0.405, 0.4865, 0.7924], ["Be", 0.4686, 0.0035, 0.7196], ["O", 0.1296, 0.8869, 0.8767], ["Be", 0.2946, 0.6762, 0.8998], ["O", 0.8368, 0.8464, 0.7091], ["Al", 0.4906, 0.1673, 0.9409], ["Be", 0.6565, 0.7563, 0.791], ["O", 0.9965, 0.5086, 0.8462], ["N", 0.6787, 0.6155, 0.7624], ["N", 0.3674, 0.808, 0.8186], ["O", 0.8523, 0.1909, 0.6577], ["O", 0.2791, 0.1154, 0.8472], ["Be", 0.4877, 0.2301, 0.6779], ["Be", 0.6542, 0.3615, 0.8332], ["O", 0.6078, 0.8164, 0.7608], ["Al", 0.5815, 0.5287, 0.8728], ["O", 0.5898, 0.8332, 0.8566], ["Be", 0.9686, 0.1713, 0.7707], ["O", 0.1817, 0.7125, 0.9136], ["O", 0.3921, 0.1445, 0.9049], ["Al", 0.8652, 0.3337, 0.7477], ["O", 0.2368, 0.9672, 0.7905], ["Al", 0.5299, 0.6398, 0.7444], ["O", 0.1517, 0.8299, 0.6578], ["O", 0.0233, 0.6408, 0.7073], ["Be", 0.3337, 0.5199, 0.9486], ["Be", 0.9855, 0.9829, 0.9237], ["O", 0.3143, 0.8597, 0.7065], ["O", 0.52, 0.2559, 0.81], ["O", 0.8413, 0.6987, 0.6557], ["Al", 0.2078, 0.3813, 0.7296], ["O", 0.765, 0.8779, 0.8128], ["O", 0.5168, 0.0294, 0.8656], ["O", 0.3222, 0.3534, 0.7037], ["O", 0.7388, 0.292, 0.8567], ["O", 0.7207, 0.0321, 0.911], ["O", 0.1934, 0.5108, 0.7014], ["O", 0.3212, 0.3417, 0.8107], ["O", 0.8666, 0.8298, 0.9157], ["O", 0.9967, 0.4941, 0.6588], ["Al", 0.3541, 0.5092, 0.6795], ["Al", 0.5723, 0.9264, 0.8873], ["Be", 0.0729, 0.7391, 0.8955], ["N", 0.6196, 0.0045, 0.7087], ["O", 0.037, 0.0187, 0.6551], ["Al", 0.1491, 0.9275, 0.8345], ["O", 0.2758, 0.6351, 0.8651], ["O", 0.9976, 0.7966, 0.7528], ["Al", 0.6512, 0.9796, 0.9477], ["O", 0.648, 0.5487, 0.9098], ["Be", 0.5093, 0.9555, 0.8331], ["Al", 0.8961, 0.4365, 0.8793], ["Al", 0.3184, 0.8604, 0.783], ["O", 0.0468, 0.2006, 0.7043], ["O", 0.3516, 0.1705, 0.9629], ["Be", 0.3841, 0.2497, 0.8266], ["Al", 0.2245, 0.0765, 0.8859], ["Al", 0.7406, 0.4863, 0.7758], ["O", 0.1974, 0.7004, 0.7614], ["O", 0.7458, 0.5726, 0.7042], ["O", 0.0014, 0.4936, 0.9616], ["O", 0.4811, 0.5086, 0.9631], ["Al", 0.0183, 0.339, 0.6797], ["Al", 0.996, 0.205, 0.8818], ["Be", 0.8207, 0.8171, 0.9495], ["Al", 0.1904, 0.6854, 0.6902], ["O", 0.6781, 0.8393, 0.9631], ["O", 0.863, 0.1081, 0.8531], ["Al", 0.6953, 0.6874, 0.6804], ["O", 0.1778, 0.3736, 0.9618], ["O", 0.522, 0.6739, 0.7028], ["Al", 0.3166, 0.8141, 0.943], ["Al", 0.9896, 0.0177, 0.7183], ["O", 0.2612, 0.5131, 0.915], ["Al", 0.5748, 0.1595, 0.7872], ["N", 0.3456, 0.5079, 0.7578], ["O", 0.0254, 0.0634, 0.7567], ["O", 0.438, 0.1236, 0.7047], ["O", 0.6489, 0.2294, 0.9151], ["O", 0.9693, 0.9758, 0.9604], ["Be", 0.0424, 0.6706, 0.746], ["Al", 0.156, 0.3308, 0.8223], ["Be", 0.283, 0.9907, 0.702], ["O", 0.1429, 0.0071, 0.7008], ["Al", 0.6524, 0.9876, 0.7489], ["O", 0.3506, 0.6907, 0.6599], ["Be", 0.8121, 0.6891, 0.8947], ["O", 0.5146, 0.5324, 0.657], ["Al", 0.6405, 0.5107, 0.9471], ["O", 0.7959, 0.664, 0.9639], ["O", 0.0715, 0.7369, 0.8234], ["N", 0.6597, 0.3137, 0.6636], ["O", 0.5502, 0.3578, 0.8605], ["O", 0.0013, 0.1935, 0.8045], ["O", 0.688, 0.301, 0.7628], ["Be", 0.9096, 0.0299, 0.8211], ["Al", 0.436, 0.6823, 0.8391], ["Be", 0.7563, 0.1617, 0.8409], ["O", 0.7391, 0.693, 0.862], ["O", 0.6656, 0.8254, 0.6573], ["O", 0.4294, 0.5375, 0.8648], ["O", 0.8574, 0.3328, 0.7053], ["N", 0.4897, 0.9959, 0.9592], ["O", 0.4849, 0.0014, 0.7609], ["Al", 0.196, 0.2042, 0.6783], ["O", 0.0595, 0.3704, 0.7539], ["Al", 0.5386, 0.8516, 0.6811], ["O", 0.912, 0.608, 0.8918], ["Be", 0.0653, 0.9032, 0.6714], ["Be", 0.2746, 0.4805, 0.878], ["Al", 0.1765, 0.6499, 0.834], ["Be", 0.9285, 0.5893, 0.8289], ["Al", 0.8531, 0.4982, 0.6889], ["O", 0.4436, 0.811, 0.9134], ["O", 0.7747, 0.4994, 0.8152], ["O", 0.1886, 0.509, 0.8104], ["Al", 0.08, 0.4321, 0.9347], ["Al", 0.201, 0.5416, 0.7714], ["O", 0.0243, 0.9687, 0.8171], ["O", 0.5409, 1.0, 0.6561], ["O", 0.9101, 0.5212, 0.7577], ["O", 0.6363, 0.3523, 0.9627], ["Al", 0.5551, 0.2049, 0.8799], ["O", 0.3436, 0.1921, 0.6574], ["O", 0.8022, 0.1518, 0.9615], ["N", 0.9454, 0.3238, 0.9051], ["O", 0.1856, 0.8376, 0.9636], ["Al", 0.8244, 0.7061, 0.7347], ["O", 0.0785, 0.1061, 0.9005]]}, "structure_after_r2scan": {"lattice_angstrom": [[9.228, 5.328, 0.0], [-9.228, 5.328, 0.0], [0.0, 0.0, 44.183]], "sites_fractional": [["Si", 0.0018, 0.4987, 0.6216], ["Si", 0.1717, 0.8384, 0.6206], ["Si", 0.0079, 0.0061, 0.6179], ["Si", 0.1724, 0.3356, 0.6192], ["Si", 0.337, 0.6668, 0.6207], ["Si", 0.3379, 0.1709, 0.6191], ["Si", 0.5067, 0.503, 0.6198], ["Si", 0.6677, 0.8315, 0.6207], ["Si", 0.509, 0.9997, 0.6192], ["Si", 0.6661, 0.3273, 0.6249], ["Si", 0.8418, 0.6795, 0.6202], ["Si", 0.8395, 0.169, 0.6198], ["C", 0.1692, 0.6676, 0.6079], ["C", 0.3402, 0.0025, 0.6068], ["C", 0.1727, 0.1705, 0.6042], ["C", 0.3392, 0.5034, 0.6058], ["C", 0.5019, 0.831, 0.6056], ["C", 0.5062, 0.3355, 0.6068], ["C", 0.6717, 0.6691, 0.6057], ["C", 0.8354, 0.9999, 0.6067], ["C", 0.6725, 0.1689, 0.6062], ["C", 0.8346, 0.5021, 0.6096], ["C", 0.0077, 0.8382, 0.6047], ["C", 0.0037, 0.3357, 0.6057], ["Si", 0.1668, 0.6665, 0.5639], ["Si", 0.3342, 0.0002, 0.5635], ["Si", 0.1679, 0.1674, 0.5625], ["Si", 0.3345, 0.5008, 0.5632], ["Si", 0.5002, 0.8322, 0.5631], ["Si", 0.5017, 0.3338, 0.5637], ["Si", 0.6674, 0.6671, 0.5632], ["Si", 0.833, 0.9996, 0.5634], ["Si", 0.6678, 0.1678, 0.5635], ["Si", 0.8326, 0.4996, 0.5647], ["Si", 0.0014, 0.8339, 0.5627], ["Si", 0.0003, 0.3338, 0.5633], ["C", 0.1667, 0.5, 0.5491], ["C", 0.3333, 0.8333, 0.5491], ["C", 0.1667, 1.0, 0.5491], ["C", 0.3333, 0.3333, 0.5491], ["C", 0.5, 0.6667, 0.5491], ["C", 0.5, 0.1667, 0.5491], ["C", 0.6667, 0.5, 0.5491], ["C", 0.8333, 0.8333, 0.5491], ["C", 0.6667, 1.0, 0.5491], ["C", 0.8333, 0.3333, 0.5491], ["C", 0.0, 0.6667, 0.5491], ["C", 0.0, 0.1667, 0.5491], ["Si", 0.1667, 0.5, 0.5063], ["Si", 0.3333, 0.8333, 0.5063], ["Si", 0.1667, 1.0, 0.5063], ["Si", 0.3333, 0.3333, 0.5063], ["Si", 0.5, 0.6667, 0.5063], ["Si", 0.5, 0.1667, 0.5063], ["Si", 0.6667, 0.5, 0.5063], ["Si", 0.8333, 0.8333, 0.5063], ["Si", 0.6667, 1.0, 0.5063], ["Si", 0.8333, 0.3333, 0.5063], ["Si", 0.0, 0.6667, 0.5063], ["Si", 0.0, 0.1667, 0.5063], ["C", 0.1667, 0.6667, 0.492], ["C", 0.3333, 0.0, 0.492], ["C", 0.1667, 0.1667, 0.492], ["C", 0.3333, 0.5, 0.492], ["C", 0.5, 0.8333, 0.492], ["C", 0.5, 0.3333, 0.492], ["C", 0.6667, 0.6667, 0.492], ["C", 0.8333, 0.0, 0.492], ["C", 0.6667, 0.1667, 0.492], ["C", 0.8333, 0.5, 0.492], ["C", 0.0, 0.8333, 0.492], ["C", 0.0, 0.3333, 0.492], ["Si", 0.1667, 0.6667, 0.4493], ["Si", 0.3333, 0.0, 0.4493], ["Si", 0.1667, 0.1667, 0.4493], ["Si", 0.3333, 0.5, 0.4493], ["Si", 0.5, 0.8333, 0.4493], ["Si", 0.5, 0.3333, 0.4493], ["Si", 0.6667, 0.6667, 0.4493], ["Si", 0.8333, 0.0, 0.4493], ["Si", 0.6667, 0.1667, 0.4493], ["Si", 0.8333, 0.5, 0.4493], ["Si", 0.0, 0.8333, 0.4493], ["Si", 0.0, 0.3333, 0.4493], ["C", 1.0, 0.5, 0.4352], ["C", 0.1667, 0.8333, 0.4352], ["C", 0.0, 0.0, 0.4352], ["C", 0.1667, 0.3333, 0.4352], ["C", 0.3333, 0.6667, 0.4352], ["C", 0.3333, 0.1667, 0.4352], ["C", 0.5, 0.5, 0.4352], ["C", 0.6667, 0.8333, 0.4352], ["C", 0.5, 1.0, 0.4352], ["C", 0.6667, 0.3333, 0.4352], ["C", 0.8333, 0.6667, 0.4352], ["C", 0.8333, 0.1667, 0.4352], ["Si", 1.0, 0.5, 0.3923], ["Si", 0.1667, 0.8333, 0.3923], ["Si", 0.0, 0.0, 0.3923], ["Si", 0.1667, 0.3333, 0.3923], ["Si", 0.3333, 0.6667, 0.3923], ["Si", 0.3333, 0.1667, 0.3923], ["Si", 0.5, 0.5, 0.3923], ["Si", 0.6667, 0.8333, 0.3923], ["Si", 0.5, 1.0, 0.3923], ["Si", 0.6667, 0.3333, 0.3923], ["Si", 0.8333, 0.6667, 0.3923], ["Si", 0.8333, 0.1667, 0.3923], ["C", 0.1667, 0.6667, 0.378], ["C", 0.3333, 0.0, 0.378], ["C", 0.1667, 0.1667, 0.378], ["C", 0.3333, 0.5, 0.378], ["C", 0.5, 0.8333, 0.378], ["C", 0.5, 0.3333, 0.378], ["C", 0.6667, 0.6667, 0.378], ["C", 0.8333, 0.0, 0.378], ["C", 0.6667, 0.1667, 0.378], ["C", 0.8333, 0.5, 0.378], ["C", 0.0, 0.8333, 0.378], ["C", 0.0, 0.3333, 0.378], ["H", 0.1667, 0.6667, 0.3538], ["H", 0.3333, 0.0, 0.3538], ["H", 0.1667, 0.1667, 0.3538], ["H", 0.3333, 0.5, 0.3538], ["H", 0.5, 0.8333, 0.3538], ["H", 0.5, 0.3333, 0.3538], ["H", 0.6667, 0.6667, 0.3538], ["H", 0.8333, 0.0, 0.3538], ["H", 0.6667, 0.1667, 0.3538], ["H", 0.8333, 0.5, 0.3538], ["H", 0.0, 0.8333, 0.3538], ["H", 0.0, 0.3333, 0.3538], ["Si", 0.9958, 0.4959, 0.9986], ["Si", 0.1654, 0.8302, 0.9989], ["Si", 0.9932, 0.9945, 0.9974], ["Si", 0.1609, 0.3347, 0.9987], ["Si", 0.3284, 0.6627, 0.0017], ["Si", 0.3318, 0.1636, 0.9989], ["Si", 0.4894, 0.4961, 0.0019], ["Si", 0.6635, 0.8283, 0.0017], ["Si", 0.4911, 0.9959, 0.9995], ["Si", 0.6584, 0.3332, 0.0006], ["Si", 0.8258, 0.6615, 0.0015], ["Si", 0.8257, 0.1644, 0.999], ["C", 0.1617, 0.6629, 0.0143], ["C", 0.3281, 0.9972, 0.0147], ["C", 0.1617, 0.1644, 0.0109], ["C", 0.3263, 0.4965, 0.0153], ["C", 0.4972, 0.8314, 0.0142], ["C", 0.4936, 0.3321, 0.0152], ["C", 0.66, 0.6621, 0.0155], ["C", 0.8303, 0.9988, 0.0137], ["C", 0.6601, 0.1656, 0.0134], ["C", 0.8295, 0.4971, 0.0137], ["C", 0.9961, 0.8302, 0.0127], ["C", 0.9934, 0.3287, 0.0135], ["Si", 0.1656, 0.6659, 0.0568], ["Si", 0.3327, 0.9995, 0.0568], ["Si", 0.1654, 0.1659, 0.0556], ["Si", 0.3319, 0.4991, 0.0575], ["Si", 0.4995, 0.8334, 0.0571], ["Si", 0.4987, 0.3328, 0.0573], ["Si", 0.6653, 0.6658, 0.0577], ["Si", 0.8336, 0.0004, 0.0566], ["Si", 0.6653, 0.1666, 0.0565], ["Si", 0.833, 0.4994, 0.0568], ["Si", 0.9999, 0.8331, 0.0563], ["Si", 0.9988, 0.3321, 0.0564], ["C", 0.1667, 0.5, 0.0711], ["C", 0.3333, 0.8333, 0.0711], ["C", 0.1667, 1.0, 0.0711], ["C", 0.3333, 0.3333, 0.0711], ["C", 0.5, 0.6667, 0.0711], ["C", 0.5, 0.1667, 0.0711], ["C", 0.6667, 0.5, 0.0711], ["C", 0.8333, 0.8333, 0.0711], ["C", 0.6667, 1.0, 0.0711], ["C", 0.8333, 0.3333, 0.0711], ["C", 0.0, 0.6667, 0.0711], ["C", 0.0, 0.1667, 0.0711], ["Si", 0.1667, 0.5, 0.114], ["Si", 0.3333, 0.8333, 0.114], ["Si", 0.1667, 1.0, 0.114], ["Si", 0.3333, 0.3333, 0.114], ["Si", 0.5, 0.6667, 0.114], ["Si", 0.5, 0.1667, 0.114], ["Si", 0.6667, 0.5, 0.114], ["Si", 0.8333, 0.8333, 0.114], ["Si", 0.6667, 1.0, 0.114], ["Si", 0.8333, 0.3333, 0.114], ["Si", 0.0, 0.6667, 0.114], ["Si", 0.0, 0.1667, 0.114], ["C", 0.1667, 0.6667, 0.1282], ["C", 0.3333, 0.0, 0.1282], ["C", 0.1667, 0.1667, 0.1282], ["C", 0.3333, 0.5, 0.1282], ["C", 0.5, 0.8333, 0.1282], ["C", 0.5, 0.3333, 0.1282], ["C", 0.6667, 0.6667, 0.1282], ["C", 0.8333, 0.0, 0.1282], ["C", 0.6667, 0.1667, 0.1282], ["C", 0.8333, 0.5, 0.1282], ["C", 0.0, 0.8333, 0.1282], ["C", 0.0, 0.3333, 0.1282], ["Si", 0.1667, 0.6667, 0.171], ["Si", 0.3333, 0.0, 0.171], ["Si", 0.1667, 0.1667, 0.171], ["Si", 0.3333, 0.5, 0.171], ["Si", 0.5, 0.8333, 0.171], ["Si", 0.5, 0.3333, 0.171], ["Si", 0.6667, 0.6667, 0.171], ["Si", 0.8333, 0.0, 0.171], ["Si", 0.6667, 0.1667, 0.171], ["Si", 0.8333, 0.5, 0.171], ["Si", 0.0, 0.8333, 0.171], ["Si", 0.0, 0.3333, 0.171], ["C", 1.0, 0.5, 0.1851], ["C", 0.1667, 0.8333, 0.1851], ["C", 0.0, 0.0, 0.1851], ["C", 0.1667, 0.3333, 0.1851], ["C", 0.3333, 0.6667, 0.1851], ["C", 0.3333, 0.1667, 0.1851], ["C", 0.5, 0.5, 0.1851], ["C", 0.6667, 0.8333, 0.1851], ["C", 0.5, 1.0, 0.1851], ["C", 0.6667, 0.3333, 0.1851], ["C", 0.8333, 0.6667, 0.1851], ["C", 0.8333, 0.1667, 0.1851], ["Si", 1.0, 0.5, 0.2279], ["Si", 0.1667, 0.8333, 0.2279], ["Si", 0.0, 0.0, 0.2279], ["Si", 0.1667, 0.3333, 0.2279], ["Si", 0.3333, 0.6667, 0.2279], ["Si", 0.3333, 0.1667, 0.2279], ["Si", 0.5, 0.5, 0.2279], ["Si", 0.6667, 0.8333, 0.2279], ["Si", 0.5, 1.0, 0.2279], ["Si", 0.6667, 0.3333, 0.2279], ["Si", 0.8333, 0.6667, 0.2279], ["Si", 0.8333, 0.1667, 0.2279], ["C", 0.1667, 0.6667, 0.2422], ["C", 0.3333, 0.0, 0.2422], ["C", 0.1667, 0.1667, 0.2422], ["C", 0.3333, 0.5, 0.2422], ["C", 0.5, 0.8333, 0.2422], ["C", 0.5, 0.3333, 0.2422], ["C", 0.6667, 0.6667, 0.2422], ["C", 0.8333, 0.0, 0.2422], ["C", 0.6667, 0.1667, 0.2422], ["C", 0.8333, 0.5, 0.2422], ["C", 0.0, 0.8333, 0.2422], ["C", 0.0, 0.3333, 0.2422], ["H", 0.1667, 0.6667, 0.2664], ["H", 0.3333, 0.0, 0.2664], ["H", 0.1667, 0.1667, 0.2664], ["H", 0.3333, 0.5, 0.2664], ["H", 0.5, 0.8333, 0.2664], ["H", 0.5, 0.3333, 0.2664], ["H", 0.6667, 0.6667, 0.2664], ["H", 0.8333, 0.0, 0.2664], ["H", 0.6667, 0.1667, 0.2664], ["H", 0.8333, 0.5, 0.2664], ["H", 0.0, 0.8333, 0.2664], ["H", 0.0, 0.3333, 0.2664], ["Al", 0.6897, 0.1463, 0.6808], ["N", 0.1775, 0.3348, 0.6572], ["Be", 0.7121, 0.7861, 0.8462], ["O", 0.8146, 0.1174, 0.7571], ["O", 0.6364, 0.0577, 0.8145], ["Be", 0.7872, 0.198, 0.9217], ["O", 0.5064, 0.6148, 0.8086], ["O", 0.3322, 0.6568, 0.9642], ["Al", 0.0583, 0.9189, 0.7798], ["O", 0.1497, 0.3126, 0.8627], ["Be", 0.4008, 0.4649, 0.793], ["Be", 0.458, 0.9851, 0.7191], ["O", 0.1299, 0.8575, 0.8782], ["Be", 0.2906, 0.6526, 0.8999], ["O", 0.8232, 0.8278, 0.7113], ["Al", 0.4883, 0.1528, 0.941], ["Be", 0.6382, 0.7535, 0.7936], ["O", 0.99, 0.4829, 0.8459], ["N", 0.6663, 0.5712, 0.7589], ["N", 0.3617, 0.7862, 0.8193], ["O", 0.8495, 0.1792, 0.6577], ["O", 0.2695, 0.0867, 0.8472], ["Be", 0.4767, 0.2083, 0.6776], ["Be", 0.6465, 0.3354, 0.8332], ["O", 0.6031, 0.7926, 0.7608], ["Al", 0.5774, 0.5064, 0.8728], ["O", 0.5829, 0.8065, 0.8589], ["Be", 0.9651, 0.1468, 0.7714], ["O", 0.1583, 0.657, 0.9163], ["O", 0.3883, 0.1213, 0.905], ["Al", 0.8627, 0.3072, 0.7483], ["O", 0.2287, 0.9413, 0.791], ["Al", 0.5261, 0.6113, 0.7448], ["O", 0.1608, 0.8466, 0.6581], ["O", 0.0275, 0.6195, 0.7086], ["Be", 0.3302, 0.5017, 0.9488], ["Be", 0.9825, 0.9637, 0.9237], ["O", 0.3249, 0.8241, 0.7021], ["O", 0.5112, 0.2261, 0.8104], ["O", 0.8577, 0.7317, 0.6561], ["Al", 0.2053, 0.3523, 0.7307], ["O", 0.7561, 0.8611, 0.8145], ["O", 0.513, 0.0094, 0.8659], ["O", 0.3172, 0.3246, 0.704], ["O", 0.734, 0.266, 0.8568], ["O", 0.7152, 0.0158, 0.9118], ["O", 0.1907, 0.4817, 0.7028], ["O", 0.3157, 0.3171, 0.8108], ["O", 0.8626, 0.8103, 0.916], ["O", 0.0002, 0.4857, 0.6599], ["Al", 0.3554, 0.4841, 0.6806], ["Al", 0.5677, 0.9081, 0.888], ["Be", 0.0634, 0.706, 0.8964], ["N", 0.613, 0.9907, 0.7085], ["O", 0.033, 0.018, 0.6546], ["Al", 0.1412, 0.8992, 0.8347], ["O", 0.2689, 0.6123, 0.8654], ["O", 0.9881, 0.7692, 0.7535], ["Al", 0.6527, 0.9732, 0.9487], ["O", 0.6425, 0.5311, 0.9101], ["Be", 0.5006, 0.9359, 0.8335], ["Al", 0.8887, 0.4114, 0.8788], ["Al", 0.3123, 0.8368, 0.7833], ["O", 0.0414, 0.1783, 0.705], ["O", 0.3546, 0.1646, 0.9629], ["Be", 0.3699, 0.2155, 0.8247], ["Al", 0.2205, 0.0501, 0.8861], ["Al", 0.734, 0.4571, 0.775], ["O", 0.1939, 0.6765, 0.7616], ["O", 0.757, 0.5653, 0.7004], ["O", 0.9931, 0.4852, 0.9625], ["O", 0.4797, 0.4986, 0.9636], ["Al", 0.015, 0.3146, 0.6808], ["Al", 0.9942, 0.1872, 0.8831], ["Be", 0.816, 0.8037, 0.9496], ["Al", 0.1879, 0.6444, 0.6922], ["O", 0.676, 0.8305, 0.9636], ["O", 0.8599, 0.0861, 0.8546], ["Al", 0.6923, 0.6847, 0.6814], ["O", 0.1754, 0.3719, 0.9621], ["O", 0.5136, 0.6463, 0.7035], ["Al", 0.3139, 0.7983, 0.9436], ["Al", 0.9844, 0.995, 0.7193], ["O", 0.2702, 0.4985, 0.9147], ["Al", 0.5695, 0.1328, 0.7875], ["N", 0.3414, 0.4829, 0.7584], ["O", 0.0237, 0.0408, 0.7575], ["O", 0.4136, 0.0857, 0.7014], ["O", 0.6479, 0.2157, 0.9159], ["O", 0.9651, 0.9635, 0.9603], ["Be", 0.0378, 0.6457, 0.7468], ["Al", 0.1514, 0.3076, 0.823], ["Be", 0.263, 0.946, 0.6916], ["O", 0.1243, 0.9771, 0.6996], ["Al", 0.6471, 0.964, 0.7479], ["O", 0.3415, 0.6688, 0.6595], ["Be", 0.8065, 0.6676, 0.895], ["O", 0.5148, 0.5186, 0.657], ["Al", 0.6373, 0.498, 0.9475], ["O", 0.7912, 0.6529, 0.9644], ["O", 0.0638, 0.7108, 0.8236], ["N", 0.6526, 0.2958, 0.6643], ["O", 0.5513, 0.3371, 0.8616], ["O", 0.9956, 0.1694, 0.8055], ["O", 0.6847, 0.272, 0.763], ["Be", 0.9053, 0.0086, 0.8224], ["Al", 0.4295, 0.6604, 0.8402], ["Be", 0.7517, 0.136, 0.8416], ["O", 0.7356, 0.6711, 0.8621], ["O", 0.6492, 0.8131, 0.6582], ["O", 0.4248, 0.5135, 0.8643], ["O", 0.858, 0.3133, 0.7056], ["N", 0.4883, 0.9839, 0.9598], ["O", 0.4769, 0.9763, 0.7608], ["Al", 0.1858, 0.1785, 0.678], ["O", 0.056, 0.3433, 0.7548], ["Al", 0.5094, 0.8363, 0.6814], ["O", 0.9031, 0.5822, 0.8918], ["Be", 0.0308, 0.8782, 0.6691], ["Be", 0.2729, 0.4577, 0.8785], ["Al", 0.1698, 0.625, 0.834], ["Be", 0.9208, 0.5616, 0.8283], ["Al", 0.8568, 0.4781, 0.6903], ["O", 0.4253, 0.7989, 0.9123], ["O", 0.7667, 0.4713, 0.8147], ["O", 0.1857, 0.4859, 0.8107], ["Al", 0.0838, 0.4505, 0.933], ["Al", 0.1968, 0.5168, 0.7716], ["O", 0.0143, 0.9394, 0.8177], ["O", 0.5336, 0.9904, 0.6555], ["O", 0.9073, 0.494, 0.7581], ["O", 0.6378, 0.3438, 0.9633], ["Al", 0.554, 0.1849, 0.8805], ["O", 0.3381, 0.1793, 0.6566], ["O", 0.8006, 0.1449, 0.9618], ["N", 0.9465, 0.3118, 0.9058], ["O", 0.1849, 0.8287, 0.9627], ["Al", 0.8176, 0.6809, 0.7342], ["O", 0.0767, 0.0832, 0.9005]]}, "definitions": "The barrier for holes is the channel's valence edge less the insulator's, and that for electrons is the insulator's conduction edge less the channel's. By our own rule, the glass's valence edge passes over one filled level for every 20 anions, which in oxides usually puts it 0.2 to 0.7 eV under the highest, and with nitrogen can put it further. Its conduction edge passes over up to as many empty levels that are spread over fewer than ten atoms.", "run_times": ["r²SCAN and HSE06 on the channel's crystal (8 atoms): 8 s on 16 vCPUs (Intel Xeon).", "melt, quench and vibrations of the glass with PET-MAD, 6 runs (134 atoms): 3,129 to 3,821 s each on 4 vCPUs (AMD EPYC).", "r²SCAN relaxation of the glass in the DFT code, 6 runs (134 atoms): 123 to 584 s each on 16 vCPUs (Intel Xeon).", "levels of the glass in the DFT code, once with HSE06 and twice with dielectric-dependent PBE0, 6 runs (134 atoms): 179 to 458 s each on 16 vCPUs (Intel Xeon).", "melt and quench of the insulator on the channel with PET-MAD, 10 runs (307 atoms): 661 to 3,464 s each on 16 vCPUs (AMD EPYC, Intel Xeon).", "r²SCAN relaxation of the stack in the DFT code, 10 runs (403 atoms): 183 to 529 s each on 16 vCPUs (Intel Xeon)."]}